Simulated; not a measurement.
{"formula": "Na3PmTb2Se6", "space_group": "C2/m", "property": "effective masses", "method": {"name": "r²SCAN+rVV10 without spin–orbit coupling or phonons, as the bare bands' conductivity masses, averaged over each edge's carriers at 300 K", "program": "Our DFT code and BoltzTraP2 26.3.1", "known_error": "We have no test with 4f electrons in the core, and in our tests against HSE06 with spin–orbit coupling, r²SCAN's mean masses were 8% off for the electrons of 12 semiconductors and 13% off for the holes of nine, which were mostly too light."}, "notes": ["A carrier's mass is the harmonic mean over directions.", "The distance to the next band is the least at one k-point, among the states within 0.1 eV of the edge.", "Real 4f levels, which are left out, can lie within the gap, and then take the place of a band edge.", "Coordinates of k are in the reciprocal axes of the conventional cell.", "The remaining notes are on the crystal's structure and ground state.", "Pm and Tb are calculated as trivalent, with their 4f electrons held in the core, so those moments and levels are left out. Their PAW files are pslibrary's, regenerated with an added f projector that was set by agreement with VASP.", "The gap in r²SCAN+rVV10 is usually too narrow, but the 4f levels that are left out, above all Pr's and Tb's, can really lie inside a wide gap, and make the real one narrower still."], "values": {"electron_mass_mₑ": 0.49, "electron_masses_by_direction_mₑ": {"along a": 0.44, "along b": 0.44, "normal to the ab plane": 0.64}, "electron_density_of_states_mass_mₑ": 1.3, "effective_density_of_conduction_states_at_300_K_per_cm3": 3.6e+19, "conduction_bottom_at": "zone-boundary point k = (0.5, 0.5, −0.5)", "distance_to_the_next_conduction_band_eV": 0.42, "hole_mass_mₑ": 0.87, "hole_masses_by_direction_mₑ": {"along b": 0.7, "along a": 0.71, "normal to the ab plane": 1.7}, "hole_density_of_states_mass_mₑ": 1.6, "effective_density_of_valence_states_at_300_K_per_cm3": 5.2e+19, "valence_top_at": "Γ", "distance_to_the_next_valence_band_eV": 0.0}, "structure": {"cell": {"a": 7.194, "b": 12.462, "c": 7.276, "beta": 109.25}, "sites": [["Na", "2a", 0, 0, 0], ["Na", "4g", 0, 0.3344, 0], ["Pm", "2d", 0, 0.5, 0.5], ["Tb", "4h", 0, 0.1668, 0.5], ["Se", "4i", 0.2397, 0, 0.7357], ["Se", "8j", 0.2479, 0.3306, 0.7354]], "relaxed_in": "r²SCAN+rVV10", "starting_structure": "a calculated one from the Alexandria database"}, "ground_state": {"method": "r²SCAN+rVV10", "program": "our DFT code", "energy_above_hull_meV_per_atom": 1, "magnetic_order_without_4f_moments": "none"}, "notes_on_the_results": {"notes": ["Two bands meet at the valence top, to within 5 meV."]}, "run_times": {"this_property": ["Our DFT code, r²SCAN+rVV10 single point with band energies, 6 runs (12 atoms, 36 k-points): from 16 s (bands at 261 k-points) to 35 s (bands at 320 k-points) on 16 vCPUs (Intel Xeon), summing to 2.3 min.", "BoltzTraP2, band interpolation and Boltzmann transport (12 atoms, 6 bands, 699 irreducible k-points): 33 s on 4 vCPUs (AMD EPYC).", "Together these used 39 vCPU-minutes."]}}